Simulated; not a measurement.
{"formula": "C7H14BiNO2S2", "space_group": "P2_1", "property": "Bader charges", "method": {"name": "r²SCAN+rVV10, with Bader's analysis of the density", "program": "our DFT code", "known_error": "In our tests on over 100 crystals, our DFT code's and VASP's mean charges of an element differed by 0.01 e in the median, and by about 0.3 e at most, in perchlorates, where our DFT code's match a calculation with all the electrons."}, "notes": ["Sites are numbered by element in the order of the structure's list, and are given only where an element's atoms differ by 0.05 e or more.", "A Bader charge is not an oxidation state: in a salt it's usually smaller, and in an alloy it also counts how the atoms share the space.", "Our own script averages the atoms' charges, and gives any maximum of the density on a bond between two like atoms of a non-metal or metalloid to those atoms.", "The values leave out spin–orbit coupling.", "The remaining notes are on the crystal's structure and ground state.", "Without spin–orbit coupling, the gap in r²SCAN+rVV10 of a compound of Pb, Bi or Po can be far wider than the real one, as it is in PbTe and Bi₂Te₃.", "With spin–orbit coupling a gap in r²SCAN+rVV10 is usually too narrow, so it needn't be nearer the real one than the gap without."], "structure": {"cell": {"a": 8.736, "b": 7.264, "c": 9.14, "beta": 110.17}, "sites": [["N", "2a", 0.1031, 0.0028, 0.255], ["H", "2a", 0.0063, 1.0381, 0.0097], ["H", "2a", 0.0125, 0.9205, 0.6458], ["H", "2a", 0.0383, 0.5892, 0.6154], ["H", "2a", 0.0289, 0.789, 0.37], ["H", "2a", 0.0906, 0.3127, 0.8307], ["H", "2a", 0.1077, 0.3892, 0.2356], ["H", "2a", 0.1104, 0.7171, 0.2252], ["H", "2a", 0.1168, 0.6521, 0.8142], ["H", "2a", 0.1819, 0.1725, 0.1065], ["H", "2a", 0.202, 0.931, 0.0837], ["H", "2a", 0.3815, 0.8055, 0.9694], ["H", "2a", 0.3668, 0.0868, 0.8012], ["H", "2a", 0.4175, 0.2659, 0.0272], ["H", "2a", 0.4596, 0.4651, 0.9379], ["Bi", "2a", 0.3987, 0.0384, 0.4374], ["C", "2a", 0.0044, 0.6412, 0.7122], ["C", "2a", 0.0338, 0.8182, 0.2546], ["C", "2a", 0.0748, 0.3283, 0.3298], ["C", "2a", 0.1243, 0.0384, 0.1042], ["C", "2a", 0.3935, 0.5649, 0.2047], ["C", "2a", 0.4543, 0.9753, 0.8107], ["C", "2a", 0.491, 0.8719, 0.9631], ["O", "2a", 0.2636, 0.5595, 0.0946], ["O", "2a", 0.4111, 0.6494, 0.3344], ["S", "2a", 0.2548, 0.3185, 0.507], ["S", "2a", 0.3558, 0.8205, 0.646]], "relaxed_in": "r²SCAN+rVV10", "starting_structure": "a measured one from the Crystallography Open Database"}, "values": {"mean_charges_e": {"N": -1.11, "H": 0.04, "Bi": 1.5, "C": 0.34, "O": -1.26, "S": -0.45}, "charges_of_unlike_sites_e": {"H1": 0.08, "H2": 0.06, "H3": 0.04, "H4": 0.04, "H5": 0.02, "H6": 0.06, "H7": 0.08, "H8": 0.05, "H9": 0.02, "H10": 0.04, "H11": 0.03, "H12": 0.06, "H13": 0.01, "H14": 0.03, "C1": 0.33, "C2": 0.28, "C3": -0.09, "C4": 0.26, "C5": 1.71, "C6": -0.07, "C7": -0.01}, "mean_basin_volumes_Å3": {"N": 9.2, "H": 6.5, "Bi": 23.2, "C": 8.2, "O": 15.7, "S": 28.5}}, "ground_state": {"method": "r²SCAN+rVV10", "program": "our DFT code", "energy_above_hull_meV_per_atom": 139, "magnetic_order": "none"}, "notes_on_the_results": {"notes": ["The remaining notes are on the crystal's structure and ground state.", "Its volume ends 6% smaller than in the measured structure from which it began. The calculation leaves out thermal and zero-point expansion."]}, "run_times": {"this_property": ["Our DFT code, r²SCAN+rVV10 single point with Bader charges (54 atoms, 72 k-points): 33 s on 16 vCPUs (AMD EPYC)."]}}